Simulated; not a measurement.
{"formula": "MgCdZn2Te4", "space_group": "I-42m", "property": "shifts of the vibrations at Γ with pressure", "method": {"name": "harmonic modes at Γ, from force constants by displacements in r²SCAN+rVV10, in cells with 2% less and more volume, with the shape and atoms relaxed", "program": "The DFT code, with our own scripts for the modes and their slopes", "known_error": "In our tests on 14 insulators without moments, half of 62 measured slopes, all under 10 cm⁻¹ per GPa, were met within 0.4, and nine in ten within 1.1."}, "notes": ["A Grüneisen parameter is −d ln ν/d ln V, and a slope is that times the frequency over the bulk modulus, both at zero pressure and 0 K.", "Under 50 cm⁻¹ neither a Grüneisen parameter nor a slope counts as a value, since a small error in the forces can change them much.", "In our tests, two codes' Grüneisen parameters differed by up to 0.15 for lines above 170 cm⁻¹, and mostly by up to 0.4 for those from 90 to 150, and none under 90 was compared. For a line near 90 cm⁻¹ that pressure softens fast, they were −5.9 and −4.4.", "Polar modes are taken at their transverse frequencies.", "The values leave out spin–orbit coupling.", "The remaining notes are on the crystal's structure and ground state.", "The gap in r²SCAN+rVV10 is typically 20 to 30% too narrow, by our tests.", "With spin–orbit coupling a gap in r²SCAN+rVV10 is usually too narrow, so it needn't be nearer the real one than the gap without."], "values": {"highest_mode_slope_cm-1_per_GPa": 10.3, "highest_mode_gruneisen_parameter": 1.71, "least_gruneisen_parameter_of_modes_from_50_cm-1": -0.8, "modes": [{"frequency_cm-1": 47, "symmetry": "E", "allowed_in": "Raman and infrared", "gruneisen_parameter": null, "slope_cm-1_per_GPa": null, "kinetic_energy_and_motion": "Te 49%, Cd 28%, Zn 22%"}, {"frequency_cm-1": 61, "symmetry": "B2", "allowed_in": "Raman and infrared", "gruneisen_parameter": -0.4, "slope_cm-1_per_GPa": -0.5, "kinetic_energy_and_motion": "Te 53%, Cd 38%"}, {"frequency_cm-1": 62, "symmetry": "B1", "allowed_in": "Raman", "gruneisen_parameter": -0.8, "slope_cm-1_per_GPa": -1.1, "kinetic_energy_and_motion": "Zn 55%, Te 45%"}, {"frequency_cm-1": 70, "symmetry": "E", "allowed_in": "Raman and infrared", "gruneisen_parameter": -0.8, "slope_cm-1_per_GPa": -1.3, "kinetic_energy_and_motion": "Te 65%, Zn 20%"}, {"frequency_cm-1": 124, "symmetry": "A1", "allowed_in": "Raman", "gruneisen_parameter": 1.2, "slope_cm-1_per_GPa": 3.3, "kinetic_energy_and_motion": "Te 100%"}, {"frequency_cm-1": 126, "symmetry": "A2", "allowed_in": "neither Raman nor infrared", "gruneisen_parameter": 1.5, "slope_cm-1_per_GPa": 4.1, "kinetic_energy_and_motion": "Te 100%"}, {"frequency_cm-1": 137, "symmetry": "A1", "allowed_in": "Raman", "gruneisen_parameter": 1.3, "slope_cm-1_per_GPa": 4.0, "kinetic_energy_and_motion": "Te 100%"}, {"frequency_cm-1": 144, "symmetry": "E", "allowed_in": "Raman and infrared", "gruneisen_parameter": 1.4, "slope_cm-1_per_GPa": 4.3, "kinetic_energy_and_motion": "Cd 48%, Te 38%"}, {"frequency_cm-1": 158, "symmetry": "B2", "allowed_in": "Raman and infrared", "gruneisen_parameter": 1.5, "slope_cm-1_per_GPa": 5.2, "kinetic_energy_and_motion": "Te 51%, Cd 47%"}, {"frequency_cm-1": 165, "symmetry": "E", "allowed_in": "Raman and infrared", "gruneisen_parameter": 1.9, "slope_cm-1_per_GPa": 7.0, "kinetic_energy_and_motion": "Zn 69%, Te 30%; stretches Zn–Te"}, {"frequency_cm-1": 165, "symmetry": "B1", "allowed_in": "Raman", "gruneisen_parameter": 2.2, "slope_cm-1_per_GPa": 8.1, "kinetic_energy_and_motion": "Te 55%, Zn 45%; stretches Zn–Te"}, {"frequency_cm-1": 168, "symmetry": "E", "allowed_in": "Raman and infrared", "gruneisen_parameter": 2.2, "slope_cm-1_per_GPa": 7.9, "kinetic_energy_and_motion": "Zn 60%, Te 40%; stretches Zn–Te"}, {"frequency_cm-1": 173, "symmetry": "B2", "allowed_in": "Raman and infrared", "gruneisen_parameter": 1.39, "slope_cm-1_per_GPa": 5.2, "kinetic_energy_and_motion": "Zn 81%, Te 19%; stretches Zn–Te"}, {"frequency_cm-1": 252, "symmetry": "E", "allowed_in": "Raman and infrared", "gruneisen_parameter": 1.56, "slope_cm-1_per_GPa": 8.6, "kinetic_energy_and_motion": "Mg 87%; stretches Mg–Te"}, {"frequency_cm-1": 274, "symmetry": "B2", "allowed_in": "Raman and infrared", "gruneisen_parameter": 1.71, "slope_cm-1_per_GPa": 10.3, "kinetic_energy_and_motion": "Mg 88%; stretches Mg–Te"}], "bulk_modulus_GPa": 46, "percent_change_of_axes_for_1_percent_of_volume": {"a": 0.36, "c": 0.28}}, "structure": {"cell": {"a": 6.249, "c": 12.684}, "sites": [["Mg", "2a", 0, 0, 0], ["Cd", "2b", 0, 0, 0.5], ["Zn", "4d", 0, 0.5, 0.25], ["Te", "8i", 0.2469, 0.2469, 0.134]], "relaxed_in": "r²SCAN+rVV10", "starting_structure": "a calculated one from the Alexandria database"}, "ground_state": {"method": "r²SCAN+rVV10", "program": "dft", "energy_above_hull_meV_per_atom": 17, "magnetic_order": "none"}, "notes_on_the_results": {"notes": ["A separate calculation of its harmonic spectrum, by frozen waves, found no imaginary mode at its own wavevectors."]}, "run_times": {"this_property": ["r²SCAN+rVV10 relaxation in a fixed cell, 5 runs (8 atoms, 147 k-points): from 6 s (1 step) to 12 s (3 steps) on 16 vCPUs (AMD EPYC), summing to 44 s.", "r²SCAN+rVV10 finite-difference Γ-point phonons with their ground state, 3 runs (8 atoms, 75 k-points): 41 to 45 s each on 16 vCPUs (AMD EPYC), summing to 2.2 min.", "Together these used 47 vCPU-minutes."]}}